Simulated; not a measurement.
{"formula": "MnP4O12", "space_group": "P2_1", "property": "band gap and magnetic moments under pressure", "method": {"name": "r²SCAN+U (U = 1.7 eV on Mn), from cells of slightly less and more volume with the shape and atoms relaxed, at 0 K", "program": "dft", "known_error": "In our tests of r²SCAN on nine mostly stiff crystals without moments, the gap's dE/d ln V was on average 1.0 eV from the measured one and its dE/dP 7 meV per GPa, though a soft crystal's error per GPa can be many times that, and those tests say nothing of a magnet's slopes."}, "notes": ["The remaining notes are on the crystal's structure and ground state.", "In our tests on oxides, the gap in r²SCAN with a U missed measured ones by 0.5 eV on average, and was about as often too wide as too narrow.", "r²SCAN+U can choose the wrong magnetic order, or give one to a crystal that really has none."], "caution": "Some of these results are doubtful; see the notes after them.", "structure": {"cell": {"a": 5.017, "b": 13.244, "c": 7.259, "beta": 101.6}, "sites": [["Mn", "2a", 0.0088, -0.0019, 0.0135], ["P", "2a", 0.2759, 0.5925, 0.3628], ["P", "2a", 0.3849, 0.9432, 0.4099], ["P", "2a", 0.4688, 0.3616, 0.9305], ["P", "2a", 0.4814, 0.1342, 0.9486], ["O", "2a", 0.1231, 0.5067, 0.2435], ["O", "2a", 0.1332, 0.9813, 0.2726], ["O", "2a", 0.1363, 0.6861, 0.3867], ["O", "2a", 0.1969, 0.3763, 0.9837], ["O", "2a", 0.2136, 0.1194, 0.0086], ["O", "2a", 0.2831, 0.5767, 0.9349], ["O", "2a", 0.3523, 0.8929, 0.5809], ["O", "2a", 0.3036, 0.9254, 0.9621], ["O", "2a", 0.4423, 0.7493, 0.0212], ["O", "2a", 0.4194, 0.5412, 0.5539], ["O", "2a", 0.4468, 0.3739, 0.7138], ["O", "2a", 0.4585, 0.1132, 0.7351]], "relaxed_in": "r²SCAN+U (U = 1.7 eV on Mn)", "starting_structure": "a calculated one from the Materials Project"}, "values": {"gap_slope_with_pressure_meV_per_GPa": 97.3, "gap_slope_with_log_volume_eV": -2.57, "least_direct_gap_slope_with_log_volume_eV": null, "log_moment_slope_with_log_volume": 0.09, "hydrostatic_bulk_modulus_GPa": 26.4}, "ground_state": {"method": "r²SCAN+U", "program": "dft", "energy_above_hull_meV_per_atom": 41, "band_gap_eV": 1.5, "magnetic_order": "ferromagnetic", "kind_of_order_is_decided_in_this_method": false}, "notes_on_the_results": {"notes": ["With 2% less and more volume (steps of 0.02 in ln V), and the shape and atoms relaxed, in the same magnetic order, the pressure changes by +0.56 and −0.49 GPa, which is a bulk modulus of 26.4 GPa. Each 1% of volume changes a by 0.10%, b by 0.19% and c by 0.76%, and the angles too.", "The r²SCAN+U gap changes by +47 meV when squeezed and by −55 meV when stretched, so dE/d ln V is −2.57 eV and dE/dP is 97.3 meV per GPa.", "The least direct gap changes by +49 meV when squeezed and by −60 meV when stretched. Those make no single slope. The squeezed side alone gives a dE/d ln V of −2.47 eV and the stretched side −3.01, and neither counts as a result.", "The integral of the spin density's size, which is 0.20 μB per atom, changes by −0.18% when squeezed and by +0.17% when stretched, so d ln m/d ln V is 0.09. The net moment doesn't change.", "The remaining notes are on the crystal's structure and ground state.", "The crystal's relaxation moved far from the starting structure.", "Another structure of this formula, one from the Materials Project in space group Pbcn, lies 9 meV per atom below the crystal.", "The magnetic order is undecided, since the lowest states are too close to rank with confidence."]}, "run_times": {"this_property": ["r²SCAN+U relaxation in a fixed cell, 9 runs (34 atoms, 80 k-points, spin-polarised): from 1.8 min (2 steps) to 4.5 min (8 steps) on 16 vCPUs (Intel Xeon), summing to 30 min.", "r²SCAN+U single point with band energies, 3 runs (34 atoms, 80 k-points, spin-polarised): from 36 s (bands at 31 k-points) to 1.9 min (bands at 32 k-points) on 16 vCPUs, summing to 4.0 min.", "Together these used 9.1 vCPU-hours."]}}